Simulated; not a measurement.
{"formula": "Ca2TiSnSi2O10", "space_group": "P-1", "property": "point defect", "of": {"defect": "Sn vacancy"}, "method": {"name": "HSE06 supercell at one k-point, with the atoms held where r²SCAN left them after a search in PBEsol, and corrected for its size", "program": "VASP 6.6.1, with our DFT code for the band gap and the permittivities, and pydefect 0.10.1 for the correction", "known_error": "This sort of defect wasn't checked systematically, but donors' levels deeper than 0.1 eV were 0.3 eV from measured ones on average, and anion vacancies' 0.5 eV; it binds localised holes less deeply than our study in r²SCAN, by up to 2 eV in the widest gaps."}, "notes": ["Charges from +4 to −4 were calculated, in a supercell of 80 atoms whose images lie 10.1 Å apart. There, at one mean-value k-point, away from Γ, VASP relaxed 72 defect structures with PBEsol, and then, with r²SCAN, the best at each charge that the defect held. A relaxation stops, often at its first step in the second functional, once it is predicted to gain under 4 meV more in the first or 8 meV in the second, and that gain is counted. One that runs out of steps may have up to 50 meV left. The size correction (after Kumagai and Oba) uses a static permittivity of 11 to 21 by axis.", "At a charge of −2 or above, the vacancy's holes can bond the anions around it in many ways. So further starting structures brought those anions together, or moved one towards the empty site. The most promising new structures, if any, were also relaxed in r²SCAN, and count where it finds them clearly lower. A still lower one isn't ruled out.", "Only the nearest neighbours are listed, so longer bonds may be left out.", "The remaining notes are on the crystal's structure and ground state.", "In a wide-gap oxide of Ti, V, Nb, Ta, Mo or W, the gap in r²SCAN is typically 0 to 15% below the measured edge of absorption, by our tests."], "caution": "Some of these results are doubtful; see the notes after them.", "structure": {"cell": {"a": 5.462, "b": 5.534, "c": 7.132, "alpha": 104.47, "beta": 103.35, "gamma": 106.02}, "sites": [["Ca", "2i", 0.3334, 0.6666, 0.2245], ["Ti", "1a", 0, 0, 0], ["Sn", "1b", 0, 0, 0.5], ["Si", "2i", 0.3211, 0.6837, 0.7513], ["O", "2i", 0.0799, 0.9243, 0.2405], ["O", "2i", 0.1001, 0.6843, 0.8735], ["O", "2i", 0.2682, 0.3871, 0.5994], ["O", "2i", 0.3222, 0.8879, 0.6206], ["O", "2i", 0.386, 0.2418, 0.0783]], "relaxed_in": "r²SCAN", "starting_structure": "a calculated one from the Materials Project"}, "values": {"host_band_gap_eV": 5.05, "stable_charges": null, "transition_levels": [{"charges": "+4/+3", "above_valence_band_eV": 0.5, "below_conduction_band_eV": 4.54}, {"charges": "+3/+2", "above_valence_band_eV": 1.11, "below_conduction_band_eV": 3.94}, {"charges": "+2/+1", "above_valence_band_eV": 1.55, "below_conduction_band_eV": 3.5}, {"charges": "+1/-1", "above_valence_band_eV": null, "below_conduction_band_eV": null}, {"charges": "-1/-4", "above_valence_band_eV": null, "below_conduction_band_eV": null}]}, "ground_state": {"method": "r²SCAN", "program": "our DFT code", "energy_above_hull_meV_per_atom": 1, "magnetic_order": "none"}, "notes_on_the_results": {"notes": ["VASP then ran HSE06 on nine of the defect's structures and on the perfect cell, with the atoms held. Those are the states that were stable in r²SCAN or might become so, and the hybrid hasn't tested any other charge. The valence-band top is the perfect cell's highest level, moved by r²SCAN's step from its k-point to the true top, and the gap of 5.0 eV is HSE06's by our DFT code. These values leave out spin–orbit coupling, which hardly changes the ground state's gap.", "The study in r²SCAN has these doubts. The closed shell at a charge of 0 came out unstable beside a stable open one, from whose structure it wasn't started. So a lower form or spin of it may have been missed, and its energy and levels aren't settled. The closed shell at a charge of −2 came out unstable beside a stable open one, from whose structure it wasn't started. So a lower form or spin of it may have been missed, and its energy and levels aren't settled. That charge may be the lowest in mid-gap, so the energy there isn't settled. By this method a hole also traps itself in the perfect crystal, by 1.06 eV, so no more than the rest of its depth binds it to the defect. The hybrid ran only on its structures, so a level beside a charge of 0 and −2 isn't settled here either.", "A hybrid can put a charge's structures and spins in another order than r²SCAN does, and tends to favour bonds between anions. So any other one that r²SCAN had relaxed was to be repeated too, if by r²SCAN's differences of energy it would come within 0.2 eV of being stable in HSE06, or within 0.8 eV where it has more such bonds than r²SCAN's choice. That added four runs, at a charge of +4, +3 and +2. For the charge of +4, a state with one more such bond lies 0.03 eV below the first one that HSE06 ran, and takes its place. r²SCAN had put it 0.46 eV above its own choice. For the charge of +3, a state with one more such bond lies 0.08 eV below the first one that HSE06 ran, and takes its place. r²SCAN had put it 0.21 eV above its own choice. For the charge of +2, a state with one more such bond lies 0.09 eV below the first one that HSE06 ran, and takes its place. r²SCAN had put it 0.06 eV above its own choice.", "As the Fermi level rises through the gap, the defect's charge seems to go from +4 to +3, then +2, then +1, then −1, then −4. (+4/+3) lies 0.50 eV above the valence-band top and 4.54 eV below the conduction-band bottom. (+3/+2) lies 1.11 eV above the valence-band top and 3.94 eV below the conduction-band bottom. (+2/+1) lies 1.55 eV above the valence-band top and 3.50 eV below the conduction-band bottom. (+1/−1) isn't settled, and came out 2.10 eV above the valence-band top and 2.95 eV below the conduction-band bottom. It takes more than one electron at once (negative U), and there the charge 0 lies 0.40 eV higher. (−1/−4) isn't settled, and came out 2.68 eV above the valence-band top and 2.36 eV below the conduction-band bottom. It takes more than one electron at once (negative U), and there the charge −2 lies 0.47 eV higher and −3 lies 0.65 eV higher.", "Counting from the valence-band top, the study from r²SCAN's energies, in the same gap, has (+4/+3) at 0.61 eV; (+3/+2) at 1.25 eV; (+2/+1) at 1.40 eV; (+1/−1) at 2.07 eV; (−1/−3) at 2.58 eV; (−3/−4) at 2.59 eV. That study's energy at a charge of −3 isn't plain r²SCAN's, whose self-interaction tends to spread a carrier. The trapped hole's energy is taken from its orbital, as calculated in the same structure without that carrier. Not all of that study's levels are settled.", "At a charge of −4, its 6 nearest O (at first 1.97 to 2.10 Å away) move by up to 0.4 Å outwards. At a charge of −1, with one unpaired electron and 97% of the atoms' spin on two O, one O atom nearby moves 1.1 Å, and then has 1 O at 1.33 Å, while one other O atom moves 0.7 Å away from the site. At a charge of +1, with one unpaired electron and 86% of the atoms' spin on two O, one O atom nearby moves 2.1 Å, into the empty site, and then has 1 O at 1.32 Å, while one other O atom moves 1.2 Å, and 3 atoms have between them formed 2 O–O bonds of 1.32 to 1.42 Å. At a charge of +2, one O atom nearby moves 1.9 Å, into the empty site, and then has 2 O at 1.42 to 1.49 Å, while one other O atom moves 1.4 Å towards the site, and 4 atoms have between them formed 3 O–O bonds of 1.40 to 1.49 Å. At a charge of +3, with one unpaired electron and 97% of the atoms' spin on three O, one O atom nearby moves 2.0 Å, into the empty site, and then has 2 O at 1.36 Å, while one other O atom moves 1.5 Å, and 5 atoms have between them formed 3 O–O bonds of 1.35 to 1.48 Å. At a charge of +4, one O atom nearby moves 1.7 Å, and then has 2 O at 1.46 Å, while one other O atom moves 1.7 Å, and 6 atoms have between them formed 4 O–O bonds of 1.46 Å.", "At a charge of +1, HSE06 leaves a force of 1.6 eV/Å, net of any in the perfect cell, on an atom, so that state might gain up to some tenths of an eV by relaxing. With self-interaction taken out, the study in r²SCAN traps a hole 2.59 eV from the valence-band top, at a charge of −3. Methods can differ by half an eV or more on such a carrier, even on one structure.", "In the study in r²SCAN, the last hole at a charge of +4 is bound hardly more deeply, if at all, than one that traps itself in the perfect crystal, which gains 1.06 eV with its self-interaction avoided. So it may belong or pass to the host, and that charge may not be stable. In such a compound of Ti, HSE06's gap may be too wide as well as too narrow, and the levels' depths err with it."]}, "run_times": {"this_property": ["Our DFT code, r²SCAN single point (16 atoms, 60 k-points): 14 s on 4 vCPUs (Intel Xeon).", "Our DFT code, HSE06 single point with band energies (16 atoms, 36 k-points, bands at 6 k-points): 74 s on 16 vCPUs (AMD EPYC).", "Our DFT code, r²SCAN single point with band energies (16 atoms, 120 k-points, bands at 4 k-points): 10 s on 16 vCPUs (AMD EPYC).", "Our DFT code, r²SCAN DFPT Γ-point phonons, permittivity and Born charges with their ground state (16 atoms, 60 k-points, further k-points of its own for the field's response): 32 s on 16 vCPUs (AMD EPYC).", "pydefect, finite-size charge corrections, 96 runs: 2 to 4 s each on 4 vCPUs, summing to 4.1 min.", "Its runs, timed or not, include those on the perfect crystal, and the semilocal search for the defect's structures."]}}